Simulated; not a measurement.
{"formula": "Fe6NiIr", "space_group": "P4/mmm", "property": "magnetocrystalline anisotropy and orbital moments", "method": {"name": "r²SCAN with spin–orbit coupling, in the projected form, by second variation, summed by tetrahedra, without the spins' canting", "program": "dft", "known_error": "On 20 ferromagnetic metals in our tests, given their measured structures and orders, it had the measured easy direction for 16 and the anisotropy constant within a factor of two for 10, but another order can reverse its sign. r²SCAN has no unique form for spins that can tilt. On 60 random magnets with small cells, in the DFT code but with smearing, older PAW data and coarser k-meshes, the spin–orbit part in its multicollinear form, which we trust less, differed from the projected form's by a median of 21%, and had the other sign for 6."}, "notes": ["These values belong to the calculated collinear order, which may well not be the real one, and another order would have others.", "With so heavy an element, second variation can be a third off a self-consistent result.", "The anisotropy is for 0 K, and includes the dipolar energy. We haven't tested the orbital moments against measurements.", "An element's sites are numbered as they come in the structure.", "The remaining notes are on the crystal's structure and ground state.", "r²SCAN puts the magnetic metals Cr, Fe and Co too low in energy beside many of their compounds, so one that has been made can seem unstable, most of all where that element is among its competing phases.", "The magnetic orders were compared without spin–orbit coupling, which is strong on Ir, and can change which is lowest.", "r²SCAN can give a metal moments that are too large, or that the real one lacks, and can choose the wrong order."], "values": {"anisotropy_constant_MJ_per_m3": -3.13, "anisotropy_energy_meV_per_magnetic_atom": -0.27, "easy_plane_at_right_angles_to": "c", "direction_is_clear_of_the_k_point_error": true, "field_that_turns_it_out_of_the_plane_T": 3.5, "spin_magnetisation_T": 2.25, "orbital_moments_μB": {"spins along c": {"Fe1": 0.065, "Fe2": 0.043, "Fe3": 0.074, "Ni": 0.071, "Ir": 0.101}, "spins along a": {"Fe1": 0.055, "Fe2": 0.057, "Fe3": 0.078, "Ni": 0.071, "Ir": 0.088}}}, "structure": {"cell": {"a": 4.099, "c": 5.794}, "sites": [["Fe", "1a", 0, 0, 0], ["Fe", "1d", 0.5, 0.5, 0.5], ["Fe", "4i", 0, 0.5, 0.2564], ["Ni", "1b", 0, 0, 0.5], ["Ir", "1c", 0.5, 0.5, 0]], "relaxed_in": "r²SCAN", "starting_structure": "a calculated one from the Open Quantum Materials Database"}, "ground_state": {"method": "r²SCAN", "program": "dft", "energy_above_hull_meV_per_atom": 22, "magnetic_order": "ferromagnetic"}, "notes_on_the_results": {"notes": ["Spin–orbit coupling is added to the collinear state by second variation. In r²SCAN the spin moments within atomic spheres are Fe1 2.75, Fe2 2.61, Fe3 3.07, Ni 1.09, Ir 0.81 μB. The magnetic atoms are taken to be those of Fe1, Fe2, Fe3 and Ni.", "The spins lie in the plane at right angles to c. Along c they cost 0.272 meV per magnetic atom more, so K = −3.13 MJ/m³, to within about 0.09 from the k-points and how they are summed.", "In meV per magnetic atom, the energy along a less that along c is made of −0.256 from spin–orbit coupling in second variation with smearing, −0.015 from removing the smearing and +0.000 from the dipolar fields between the atoms (without a sample's shape). Half the change in each element's spin–orbit energy is Fe +0.024, Ni +0.009, Ir −0.292. That splits what two elements cause together equally between them, and would add up to the first part if second order were exact.", "Orbital moments are means over a site's atoms, projected on orthogonalised (Löwdin) atomic orbitals, in second variation, and positive where parallel to the atom's spin.", "As a magnet it has no easy axis, and so no magnetic hardness.", "The dipolar part is summed over the spin density of the run without spin–orbit coupling. It leaves out each atom's field on itself, taking an atom to be all the points that lie nearest to it.", "In its projected form, r²SCAN sees the spin density only along the direction that is being tested, so a tilt of the spins away from that direction has no exchange field. Symmetry lets the spins cant when they lie along some of these directions. The projected form leaves out the energy of that canting, which can exceed the whole anisotropy, and reverse its sign.", "The finest k-mesh has 15,309 points. The directions' energies are summed on it by tetrahedra, which have no smearing but converge more slowly with the k-mesh. The density, the spin and orbital moments and the elements' shares have a Gaussian smearing of 0.1 eV. The PAW data and the cutoff, of 627 eV, are the defaults of the DFT code."]}, "run_times": {"this_property": ["r²SCAN single point (8 atoms, 567 k-points, spin-polarised): 48 s on 4 vCPUs (Intel Xeon).", "NumPy and SciPy, dipolar sum over the spin density: 6 s on 4 vCPUs (Intel Xeon).", "r²SCAN single point with force-theorem magnetic anisotropy, continued from the converged state, 2 runs (8 atoms, 567 k-points, spin-polarised): 6.5 min (4,536-point k-mesh for the non-self-consistent bands) and 17 min (15,309-point k-mesh for the non-self-consistent bands) on 4 vCPUs (Intel Xeon).", "Together these used 96 vCPU-minutes."]}}